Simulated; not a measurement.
{"formula": "Sc5TiIr6", "space_group": "Immm", "property": "electric field gradients and quadrupole couplings", "method": {"name": "r²SCAN", "program": "dft", "known_error": "These runs use's own PAW data, which differ from the ground state's."}, "notes": ["The gradients are for atoms at rest. Vzz is the tensor's principal value of largest size. A coupling is the size of eQVzz/h, for the isotope's tabulated quadrupole moment Q (Stone, IAEA, INDC(NDS)-0833, 2021). A site's number counts its element's sites in the structure's order.", "Spin–orbit coupling is left out, which can move the gradients at and beside Ir. In our tests it moved some heavy elements' by next to nothing, and Bi's in Bi₂Se₃ by over half."], "caution": "Some of these results are doubtful; see the notes after them.", "structure": {"cell": {"a": 4.554, "b": 6.299, "c": 13.664}, "sites": [["Sc", "2a", 0, 0, 0], ["Sc", "4i", 0, 0, 0.332], ["Sc", "4j", 0.5, 0, 0.1665], ["Ti", "2d", 0.5, 0, 0.5], ["Ir", "4h", 0, 0.2399, 0.5], ["Ir", "8l", 0, 0.2552, 0.1621]], "relaxed_in": "r²SCAN", "starting_structure": "a calculated one from the Alexandria database"}, "values": {"sites": {"Sc1": {"Vzz_1e21_V_per_m2": -0.63, "asymmetry": 0.67, "isotope": "45Sc", "quadrupole_coupling_size_MHz": 3.37, "highest_NQR_line_MHz": 0.688}, "Sc2": {"Vzz_1e21_V_per_m2": -0.53, "asymmetry": 0.98, "isotope": "45Sc", "quadrupole_coupling_size_MHz": 2.81, "highest_NQR_line_MHz": 0.54}, "Sc3": {"Vzz_1e21_V_per_m2": 0.48, "asymmetry": 0.84, "isotope": "45Sc", "quadrupole_coupling_size_MHz": 2.53, "highest_NQR_line_MHz": 0.501}, "Ti": {"Vzz_1e21_V_per_m2": -0.46, "asymmetry": 0.47, "isotope": "49Ti", "quadrupole_coupling_size_MHz": 2.75, "highest_NQR_line_MHz": 0.576}, "Ir1": {"Vzz_1e21_V_per_m2": 3.64, "asymmetry": 0.7, "Vzz_axis": "along c", "isotope": "191Ir", "quadrupole_coupling_size_MHz": 71.8, "highest_NQR_line_MHz": 38.7}, "Ir2": {"Vzz_1e21_V_per_m2": -5.13, "asymmetry": 0.23, "Vzz_axis": "at 43° to its shortest bond (to Ti)", "isotope": "191Ir", "quadrupole_coupling_size_MHz": 101, "highest_NQR_line_MHz": 51.1}}}, "ground_state": {"method": "r²SCAN", "program": "dft", "energy_above_hull_meV_per_atom": 24, "magnetic_order": "none"}, "notes_on_the_results": {"notes": ["By Löwdin's projections in the DFT code, Ir1's d orbitals hold 8.10 electrons, and dxy + dx²−y² − (dxz + dyz)/2 − dz² is −0.06, with z along the axis of Vzz; Ir2's d orbitals hold 8.11 electrons, and dxy + dx²−y² − (dxz + dyz)/2 − dz² is +0.05, with z along the axis of Vzz. These counts move charge from anions to cations, so they compare only between sites with like neighbours, and to about 0.03 electron. A positive imbalance makes Vzz more positive, but uneven p orbitals, which aren't counted, often outweigh it.", "The gradient at Ir1 and Ir2 is less sure than the known error says.", "At Sc1, Sc2, Sc3 and Ti, a coarser mesh of k-points may change the gradient by up to a quarter, or by 0.04 × 10²¹ V/m² where it is small.", "Where the asymmetry is near 1, Vzz's sign and axis say little.", "The remaining notes are on the crystal's structure and ground state.", "Another structure of this formula, one from Alexandria in space group Immm, which starts out like the crystal and relaxes to a lower minimum, lies 7 meV per atom below the crystal."]}, "run_times": {"this_property": ["r²SCAN single point with electric field gradients (12 atoms, 960 k-points): 52 s on 4 vCPUs (Intel Xeon).", "r²SCAN single point with electric field gradients on a coarser k-mesh as a check (12 atoms, 480 k-points): 25 s on 4 vCPUs (Intel Xeon).", "r²SCAN single point (12 atoms, 480 k-points): 17 s on 16 vCPUs (AMD EPYC).", "Together these used 9.7 vCPU-minutes."]}}